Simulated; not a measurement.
{"formula": "C32H32N2O4S4", "space_group": "P-1", "property": "Bader charges", "method": {"name": "r²SCAN+rVV10, with Bader's analysis of the density", "program": "our DFT code", "known_error": "In our tests on over 100 crystals, our DFT code's and VASP's mean charges of an element differed by 0.01 e in the median, and by about 0.3 e at most, in perchlorates, where our DFT code's match a calculation with all the electrons."}, "notes": ["Sites are numbered by element in the order of the structure's list, and are given only where an element's atoms differ by 0.05 e or more.", "A Bader charge is not an oxidation state: in a salt it's usually smaller, and in an alloy it also counts how the atoms share the space.", "Our own script averages the atoms' charges, and gives any maximum of the density on a bond between two like atoms of a non-metal or metalloid to those atoms."], "caution": "The crystal's structure or ground state is in some doubt; see the notes after the results.", "values": {"mean_charges_e": {"C": 0.16, "H": 0.03, "O": -1.21, "N": -1.26, "S": 0.29}, "charges_of_unlike_sites_e": {"C1": 0.0, "C2": 1.51, "C3": -0.19, "C4": 1.5, "C5": -0.28, "C6": 0.0, "C7": 0.04, "C8": -0.01, "C9": 0.01, "C10": -0.01, "C11": -0.2, "C12": 0.36, "C13": 0.02, "C14": 0.02, "C15": 0.03, "C16": -0.17, "H1": -0.01, "H2": -0.02, "H3": 0.11, "H4": 0.0, "H5": 0.0, "H6": 0.07, "H7": 0.0, "H8": 0.06, "H9": 0.0, "H10": 0.06, "H11": 0.0, "H12": -0.01, "H13": -0.01, "H14": 0.0, "H15": 0.05, "H16": 0.16, "S1": 0.24, "S2": 0.34}, "mean_basin_volumes_Å3": {"C": 9.2, "H": 6.7, "O": 18.6, "N": 11.5, "S": 24.5}}, "structure": {"cell": {"a": 5.03, "b": 5.376, "c": 27.312, "alpha": 92.12, "beta": 97.3, "gamma": 95.91}, "sites": [["C", "2i", -0.0483, 0.2835, 0.4415], ["C", "2i", -0.0645, 0.4377, 0.2395], ["C", "2i", 0.0736, 0.5278, 0.524], ["C", "2i", 0.2034, 0.2182, 0.721], ["C", "2i", 0.0264, 0.6974, 0.3101], ["C", "2i", 0.2292, 0.7179, 0.602], ["C", "2i", 0.2481, 0.9497, 0.9368], ["C", "2i", 0.1079, 0.4902, 0.2878], ["C", "2i", 0.3536, 0.2386, 0.8465], ["C", "2i", 0.1938, 0.7084, 0.9631], ["C", "2i", 0.3962, 0.5283, 0.6016], ["C", "2i", 0.4609, 0.3714, 0.8037], ["C", "2i", 0.577, 0.2044, 0.8885], ["C", "2i", 0.3191, 0.3877, 0.3152], ["C", "2i", 0.5164, 0.9675, 0.9161], ["C", "2i", 0.3982, 0.5235, 0.3601], ["H", "2i", 0.2335, 0.8074, 0.1269], ["H", "2i", 0.2446, 1.112, 0.9622], ["H", "2i", 0.2387, 0.8485, 0.6335], ["H", "2i", 0.0846, 0.9604, 0.9067], ["H", "2i", 0.0057, 0.7017, 0.9793], ["H", "2i", 0.0991, 0.1509, 0.4479], ["H", "2i", 0.1995, 0.3438, 0.8598], ["H", "2i", 0.254, 1.0558, 0.8322], ["H", "2i", 0.356, 0.6875, 0.9928], ["H", "2i", 0.5527, 0.5619, 0.8145], ["H", "2i", 0.1781, 0.5453, 0.9373], ["H", "2i", 0.3206, 1.045, 0.0537], ["H", "2i", 0.4836, 0.1961, 0.1092], ["H", "2i", 0.3881, 0.631, 0.0857], ["H", "2i", 0.6127, 0.267, 0.7895], ["H", "2i", 0.4121, 0.2261, 0.304], ["O", "2i", -0.0511, 0.282, 0.207], ["O", "2i", 0.3341, 0.045, 0.7141], ["N", "2i", 0.2508, 0.3861, 0.7624], ["S", "2i", 0.3259, 0.3496, 0.5466], ["S", "2i", 0.2103, 0.7756, 0.366]], "relaxed_in": "r²SCAN+rVV10", "starting_structure": "a measured one from the Crystallography Open Database"}, "ground_state": {"method": "r²SCAN+rVV10", "program": "our DFT code", "energy_above_hull_meV_per_atom": 169, "magnetic_order": "none"}, "notes_on_the_results": {"notes": ["The basins leave out 3% of the cell, where the density is under 0.001 electrons per bohr³.", "The remaining notes are on the crystal's structure and ground state.", "The crystal's relaxation moved far from the starting structure.", "Its volume ends 9% smaller than in the measured structure from which it began. The calculation leaves out thermal and zero-point expansion.", "In our tests on crystals of molecules, so narrow a gap in r²SCAN+rVV10 was typically 25 to 40% narrower than HSE06's, which may itself be too narrow."]}, "run_times": {"this_property": ["Our DFT code, r²SCAN+rVV10 single point with Bader charges (74 atoms, 60 k-points): 59 s on 16 vCPUs (Intel Xeon)."]}}